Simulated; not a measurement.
{"formula": "Ge2TeSe", "space_group": "Pm", "property": "point defect", "of": {"defect": "Ge vacancy", "site": ["Ge", "1a", 0, 0, 0]}, "method": {"name": "r²SCAN+rVV10 supercell at one k-point, searched from several starting structures in PBEsol, corrected for its size, and set against HSE06's band edges", "program": "VASP 6.6.1, with our DFT code for the band edges and the permittivity, and pydefect 0.10.1 for the correction", "known_error": "This sort of defect wasn't checked systematically, but donors' levels deeper than 0.1 eV were 0.4 eV from measured ones on average, and anion vacancies' 0.6 eV; formation energies were 0.5 eV off for Schottky and Frenkel pairs, nearly all in halides, and a like calculation of neutral oxygen vacancies was 0.8 eV off; those tests had no host whose gap r²SCAN closes."}, "notes": ["At a charge of 0 or above, the vacancy's holes can bond the anions around it in many ways. So further starting structures brought those anions together, or moved one towards the empty site. The most promising new structures, if any, were also relaxed in r²SCAN+rVV10, and count where it finds them clearly lower. A still lower one isn't ruled out."], "caution": "Some of these results are doubtful; see the notes after them.", "values": {"host_band_gap_eV": 0.2, "stable_charges": [0, -1, -2], "transition_levels": [{"charges": "0/-1", "above_valence_band_eV": 0.0, "below_conduction_band_eV": 0.2, "kind": "shallow acceptor"}, {"charges": "-1/-2", "above_valence_band_eV": 0.0, "below_conduction_band_eV": 0.2, "kind": "shallow acceptor"}], "formation_energy_with_fermi_level_at_valence_band_top_eV": {"0": -0.84, "-1": -0.84, "-2": -0.83}, "formation_energy_with_fermi_level_in_mid_gap_eV": -1.03, "growth_for_these_energies": {"favours_the_defect": "most", "chemical_potentials_from_elements_at_0_K_eV": {"Ge": -0.07}, "in_equilibrium_with": ["the phases into which the crystal would decompose, in its place", "solid GeSe from Alexandria", "solid GeSe₂ from the Materials Project"]}, "opposite_growth": {"chemical_potentials_from_elements_at_0_K_eV": {"Ge": 0.0}, "in_equilibrium_with": ["the phases into which the crystal would decompose, in its place", "elemental Ge"], "adds_to_formation_energy_eV": 0.06}}, "structure": {"cell": {"a": 4.276, "b": 4.045, "c": 5.91, "beta": 94.32}, "sites": [["Ge", "1a", 0, 0, 0], ["Ge", "1b", 0.4645, 0.5, 0.4688], ["Te", "1a", 0.9223, 0, 0.5162], ["Se", "1b", 0.3965, 0.5, 0.03]], "relaxed_in": "r²SCAN+rVV10", "starting_structure": "an ordered model of a disordered alloy, made by putting other elements into a structure from the Materials Project or the Crystallography Open Database and relaxing it with the learned potential PET-OMat"}, "ground_state": {"method": "r²SCAN+rVV10", "program": "our DFT code", "energy_above_hull_meV_per_atom": 58, "magnetic_order": "none"}, "notes_on_the_results": {"notes": ["Its formation energy is below zero at every Fermi level, so either the crystal takes up this defect in bulk, or a competing phase that would limit it isn't listed.", "Charges from +2 to −2 were calculated, in a supercell of 48 atoms whose images lie 11.1 Å apart. There, at one mean-value k-point, away from Γ, VASP relaxed 26 defect structures with PBEsol, and then, with r²SCAN+rVV10, the best at each charge that the defect held. A relaxation stops, often at its first step in the second functional, once it is predicted to gain under 4 meV more in the first or 8 meV in the second, and that gain is counted. One that runs out of steps may have up to 50 meV left. The size correction (after Kumagai and Oba) uses a static permittivity of 37 to 99 by axis, from our DFT code's perturbation theory with r²SCAN. That functional gives this crystal next to no gap, so the permittivity is a rough one, from a coarse k-mesh that avoids the points of high symmetry. Of two sites it is on the one that is lowest at a charge of −2, by 0.14 eV in PBEsol. Its other charges were started only there, and on another site its levels may differ.", "Aligned by the mean electrostatic potential, HSE06's valence-band top lies 0.05 eV below r²SCAN+rVV10's, and its conduction-band bottom 0.13 eV above r²SCAN+rVV10's, whose gap is 0.03 eV with the supercell's settings. Since its bands meet or nearly do, r²SCAN+rVV10's edges needn't be the same states as HSE06's, so whatever rests on them is rough. Spin–orbit coupling is left out, and may narrow that gap by up to a few tenths of an eV. Unless it is said below, a deep level stays put while those edges move, so its depth changes by that edge's shift.", "The level (0/−1) is shallow: no deeper state of its hole was found by a search that began in PBEsol, and a hydrogen-like model with a calculated band mass of 0.11 free-electron masses binds it by under 0.01 eV. The level (−1/−2) is shallow: no deeper state of its hole was found by a search that began in PBEsol, and a hydrogen-like model with a calculated band mass of 0.11 free-electron masses binds it by under 0.01 eV.", "At a charge of −2, its 2 nearest Se (at first 2.64 Å away) move about 0.3 Å outwards, and its 2 nearest Te (at first 2.85 to 3.09 Å away) move about 0.15 Å inwards.", "These energies put the crystal 58 meV per atom above its competing phases of other formulas, so it is taken as level with them, which narrows the chemical potentials' range or fixes them.", "With the Fermi level at the valence-band top, the formation energy is 2.55 eV at a charge of +2. By these runs that charge is never stable, and in a larger cell the defect may not keep it.", "No growth is in equilibrium with so unstable a crystal. Its own atoms' chemical potentials are on average 0.06 eV higher than those that are used, and one element's may be many times that, which would shift the formation energies, but not the levels.", "With so narrow a gap in r²SCAN the bands are far from parabolic, so the band mass is rough, and so is a shallow level's depth.", "The remaining notes are on the crystal's structure and ground state.", "The ground state's bands, in r²SCAN+rVV10, touch or overlap only slightly, and that functional can close a real gap."]}, "run_times": {"this_property": ["Our DFT code, r²SCAN single point, 2 runs (4 atoms): 5 s (90 k-points) and 8 s (350 k-points) on 4 vCPUs (AMD EPYC).", "Our DFT code, r²SCAN single point with band energies, 6 runs (4 atoms): from 6 s (216 k-points, bands at 20 k-points) to 15 s (216 k-points, bands at 339 k-points) on 4 vCPUs (AMD EPYC), summing to 53 s.", "Our DFT code, r²SCAN single point with band energies (4 atoms, 216 k-points, bands at 2,024 k-points): 24 s on 16 vCPUs (AMD EPYC).", "Our DFT code, HSE06 single point with band energies, 4 runs (4 atoms, 168 k-points): from 54 s (bands at 3 k-points) to 3.1 min (bands at 9 k-points) on 16 vCPUs, summing to 6.4 min.", "Our DFT code, r²SCAN DFPT permittivity and Born charges with their ground state (4 atoms, 72 k-points): 79 s on 4 vCPUs (AMD EPYC).", "Our DFT code, r²SCAN DFPT Γ-point phonons with their ground state (4 atoms, 72 k-points): 3.1 min on 4 vCPUs (AMD EPYC).", "pydefect, finite-size charge corrections, 12 runs: 2 to 3 s each on 4 vCPUs, summing to 29 s.", "Its runs, timed or not, include those on the perfect crystal, and any on an element, but not those behind its hull of competing phases."]}}